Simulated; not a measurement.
{"formula": "Y7In", "space_group": "Fm-3m", "property": "Bader charges", "method": {"name": "r²SCAN, with Bader's analysis of the density", "program": "our DFT code", "known_error": "In our tests on over 100 crystals, our DFT code's and VASP's mean charges of an element differed by 0.01 e in the median, and by about 0.3 e at most, in perchlorates, where our DFT code's match a calculation with all the electrons."}, "notes": ["A Bader charge is not an oxidation state: in a salt it's usually smaller, and in an alloy it also counts how the atoms share the space.", "Our own script averages the atoms' charges, and gives any maximum of the density on a bond between two like atoms of a non-metal or metalloid to those atoms.", "Electrons between the atoms, as in an electride, count as an atom's unless the density has a maximum there."], "caution": "Some of these results are doubtful; see the notes after them.", "structure": {"cell": {"a": 10.022}, "sites": [["Y", "4a", 0, 0, 0], ["Y", "24d", 0, 0.25, 0.25], ["In", "4b", 0.5, 0.5, 0.5]], "relaxed_in": "r²SCAN", "starting_structure": "a calculated one from the Alexandria database"}, "values": {"mean_charges_e": {"Y": null, "In": -2.29}, "mean_basin_volumes_Å3": {"Y": 27.9, "In": 48.0}, "electrons_outside_the_atoms_per_formula_unit": null}, "ground_state": {"method": "r²SCAN", "program": "our DFT code", "energy_above_hull_meV_per_atom": 112, "magnetic_order": "none"}, "notes_on_the_results": {"notes": ["The density has maxima away from the nuclei, whose 0.91 electrons per formula unit belong to no atom.", "Some are so faint that a small change of the density could remove them. Y has +0.46 e with them and about +0.33 without, so its charge is not settled.", "The basins leave out 3% of the cell, where the density is under 0.001 electrons per bohr³ or belongs to no atom."]}, "run_times": {"this_property": ["Our DFT code, r²SCAN single point with Bader charges (8 atoms, 7×7×7 k-mesh): 90 s on 4 vCPUs (AMD EPYC)."]}}